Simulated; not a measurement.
{"formula": "CoIr4Al5", "space_group": "P4/mmm", "property": "relaxed structure and formation energy", "method": {"name": "r²SCAN", "program": "our DFT code", "known_error": "On magnetic metals in our tests, it missed measured formation enthalpies by 0.08 eV per atom and volumes by 2% on average. Its competing phases and elements may have used any of our builds. Put on one zero, their energies agreed within 0.13 meV per atom in nine of ten, but about one magnetic run in fifty ended in another state."}, "notes": ["A learned potential took the relaxation's first steps, and DFT finished it. No distortion of lower symmetry was looked for, except any that an order of spins or orbitals brings, so the crystal may be unstable against one.", "The values with spin–orbit coupling rest on a further run, with no atom moved and the spins started along c. All the others leave it out. In our tests on six compounds, our DFT code and VASP differed by 0.01 eV per atom on average in the coupling's effect on the formation energy.", "The hull is built from a list of measured and predicted phases of these elements, in the same method. Most of those were relaxed by a learned potential and then loosely by DFT, which in a few left the potential's cell as it was.", "In our tests the cohesive energies of 22 transition metals missed by 0.4 eV per atom on average, and a compound carries its elements' errors in proportion.", "The states at the Fermi level are averaged over about 0.1 eV.", "A label such as Ir1 counts that element's sites, in the structure's order.", "The formation energy is relative to ferromagnetic fcc Co (lower in r²SCAN than its usual form), fcc Ir and fcc Al.", "Our list of phases has no other structure of this formula, so none was compared.", "r²SCAN puts the magnetic metals Cr, Fe and Co too low in energy beside many of their compounds, so one that has been made can seem unstable, most of all where that element is among its competing phases. In our tests, the formation energies of CoSb, Co₂P, Zr₂Co, HfCo₂, FeGe, FeSi and Cr₃Si lay about 0.1 to 0.2 eV per atom above measured ones, but those of Pt's alloys with Cr or Fe (CrPt₃, FePt, FePt₃ and Fe₃Pt) lay about as far below.", "r²SCAN can give a metal moments that are too large, or that the real one lacks, and can choose the wrong order."], "caution": "Some of these results are doubtful; see the notes after them.", "structure": {"cell": {"a": 2.969, "c": 14.773}, "sites": [["Co", "1a", 0, 0, 0], ["Ir", "2g", 0, 0, 0.1942], ["Ir", "2g", 0, 0, 0.3982], ["Al", "1d", 0.5, 0.5, 0.5], ["Al", "2h", 0.5, 0.5, 0.0903], ["Al", "2h", 0.5, 0.5, 0.2949]], "relaxed_in": "r²SCAN", "before_relaxation": {"source": "a calculated one from the Open Quantum Materials Database", "space_group": "P4/mmm", "cell": {"a": 2.993, "c": 14.862}, "sites": [["Co", "1a", 0, 0, 0], ["Ir", "2g", 0, 0, 0.194], ["Ir", "2g", 0, 0, 0.3981], ["Al", "1d", 0.5, 0.5, 0.5], ["Al", "2h", 0.5, 0.5, 0.0903], ["Al", "2h", 0.5, 0.5, 0.2949]]}}, "values": {"formation_energy_eV_per_atom": -0.949, "energy_above_hull_meV_per_atom": 6, "cohesive_energy_eV_per_atom": 6.07, "band_gap_eV": 0.0, "states_at_fermi_level_per_eV_per_atom": 0.16, "unenhanced_sommerfeld_coefficient_mJ_per_K2_per_mol_of_atoms": 0.37, "density_g_per_cm3": 12.27, "volume_Å3_per_atom": 13.03, "magnetic_order": "antiferromagnetic", "kind_of_order_is_decided_in_this_method": false, "net_moment_μB_per_formula_unit": 0.0, "formation_energy_with_spin_orbit_eV_per_atom": -0.927, "band_gap_with_spin_orbit_eV": 0.0, "states_at_fermi_level_with_spin_orbit_per_eV_per_atom": 0.16, "dimensions_of_bonding": 3, "is_polar": false, "nearest_neighbours_Å": {"Co–Al": 2.49, "Ir–Al": 2.57}, "neighbours": {"Co": "8 Al at 2.49 Å and 2 Ir at 2.87 Å", "Ir1": "8 Al (4 at 2.57 and 4 at 2.60 Å), 1 Co at 2.87 Å and 5 Ir (4 at 2.97 and 1 at 3.01 Å)", "Ir2": "8 Al (4 at 2.58 and 4 at 2.60 Å) and 6 Ir (4 at 2.97 and 2 at 3.01 Å)", "Al1": "8 Ir at 2.58 Å and 6 Al (4 at 2.97 and 2 at 3.03 Å)", "Al2": "4 Co at 2.49 Å, 4 Ir at 2.60 Å and 6 Al (1 at 2.67, 4 at 2.97 and 1 at 3.02 Å)", "Al3": "8 Ir (4 at 2.57 and 4 at 2.60 Å) and 6 Al (4 at 2.97, 1 at 3.02 and 1 at 3.03 Å)"}, "shortest_distances_of_other_pairs_Å": {"Co–Co": 2.97}, "lowest_mixture_of_other_formulas": [{"formula": "CoIr5Al6", "space_group": "Cmmm", "share_of_atoms": 0.9, "formation_energy_eV_per_atom": -0.97, "structure_is_from": "Alexandria"}, {"formula": "CoIrAl2", "space_group": "Fm-3m", "share_of_atoms": 0.1, "formation_energy_eV_per_atom": -0.816, "structure_is_from": "the Materials Project"}], "energy_above_that_mixture_meV_per_atom": 6}, "notes_on_the_results": {"notes": ["The relaxed crystal is itself among the listed phases, one from OQMD.", "The magnetic order is undecided, since the lowest states are too close to rank with confidence.", "Its electrons could fill whole bands, but these overlap the next by at least 1.74 eV."]}, "run_times": {"relaxation_and_ground_state": ["The learned potential PET-OMat, first guess at the structure, which DFT may not use (10 atoms): 12 s on 4 vCPUs (AMD EPYC).", "Our DFT code, r²SCAN single point, 6 runs (10 atoms): from 7 s (64 k-points, spin-polarised) to 29 s (676 k-points, spin-polarised) on 4 vCPUs, summing to 84 s.", "Our DFT code, r²SCAN single point, 10 runs (spin-polarised): from 8 s (20 atoms, 144 k-points, light settings) to 75 s (40 atoms, 288 k-points) on 16 vCPUs (AMD EPYC), summing to 5.2 min.", "Our DFT code, r²SCAN relaxation, 2 runs (spin-polarised): 10 s (10 atoms, 324 k-points, 5 steps) and 67 s (40 atoms, 80 k-points, 6 steps) on 16 vCPUs (AMD EPYC).", "Our DFT code, r²SCAN single point, 2 runs (20 atoms, 144 k-points, spin-polarised, light settings): 17 to 24 s each on 16 vCPUs (AMD EPYC).", "Our DFT code, r²SCAN single point with band energies (20 atoms, 576 k-points, bands at 126 k-points, spin-polarised): 47 s on 16 vCPUs (AMD EPYC).", "Our DFT code, r²SCAN single point with density of states (20 atoms, 98 k-points, 784-point k-mesh for the density of states, spin-polarised): 23 s on 16 vCPUs (AMD EPYC).", "Our DFT code, r²SCAN+SOC single point with density of states (20 atoms, 98 k-points, 784-point k-mesh for the density of states): 75 s on 16 vCPUs (AMD EPYC).", "Together these used 2.7 vCPU-hours."]}}